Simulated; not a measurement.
{"formula": "WPd6Cu", "space_group": "P4/mmm", "property": "optical response and colour of a metal", "method": {"name": "r²SCAN", "program": "dft", "known_error": "In our tests on 21 metals, its reflectance near 633 nm missed the measured one by 4 percentage points in the median, but by 19 to 28 in copper, TiN and AuAl₂, and in an earlier test by 38 in VN."}, "notes": ["The spectrum is that of independent particles, without local fields or spin–orbit coupling. The free electrons' damping isn't calculated, but taken as 0.1 eV. The transitions between bands are smeared by 0.1 eV, and their lifetimes, which would smooth peaks and dips, are left out.", "A reflectance is a flat surface's at normal incidence, and the colour is that of its mirror reflection in daylight. They and ε are means over polarisations. The film is free-standing and has that mean ε, and the sunlight is AM1.5G. The sphere is far smaller than the wavelength, and a value for a range is a mean over photon energy.", "The lowest plasmon is taken as the first energy at which ε₁ rises through zero with an ε₂ under 2, or under 5 if that zero is sharp. The strongest peak of energy loss can lie far higher. Over 8 eV ε₁ often grazes zero, so the plasmon can be many eV wide, and another zero could have counted. Its energy hasn't been tested against measurement."], "caution": "The crystal's structure or ground state is in some doubt; see the notes after the results.", "values": {"unscreened_plasma_energy_of_free_electrons_eV": 3.36, "least_unscreened_plasma_energy_over_polarisations_eV": 3.08, "polarisation_of_plasmon_and_onset": "across c", "lowest_plasmon_eV": 22.11, "interband_onset_eV": null, "reflectance_percent": {"450 nm": 67, "550 nm": 70, "633 nm": 70, "650 nm": 69}, "permittivity_at_633_nm": {"ε1": -7.7, "ε2": 50}, "interband_ε2": {"0.5 eV": 36, "0.75 eV": 46, "1 eV": 55, "1.25 eV": 60, "1.5 eV": 48, "2 eV": 47, "3 eV": 18, "5 eV": 6.0}, "plasmonic_quality_−ε1/ε2_at_633_nm": 0.16, "colour_CIELAB": {"L*": 87, "a*": 0, "b*": 2, "C*": 2}, "sunlight_absorbed_by_an_opaque_piece_percent": 33, "daylight_through_a_10_nm_film_percent": 10, "width_of_hyperbolic_range_eV": 0.0, "absorption_of_a_small_sphere_in_water_um2_per_um3": {"400 to 700 nm": 8.8, "700 to 1350 nm": 2.4}, "mean_interband_ε2_from_800_to_2500_nm": 51}, "structure": {"cell": {"a": 5.506, "c": 3.825}, "sites": [["W", "1a", 0, 0, 0], ["Pd", "2f", 0, 0.5, 0], ["Pd", "4k", 0.2457, 0.2457, 0.5], ["Cu", "1c", 0.5, 0.5, 0]], "relaxed_in": "r²SCAN", "starting_structure": "a guess, made by putting other elements into another crystal's structure, and relaxing or resizing it with learned potentials"}, "ground_state": {"method": "r²SCAN", "program": "dft", "energy_above_hull_meV_per_atom": 1, "magnetic_order": "none"}, "notes_on_the_results": {"notes": ["The free electrons' plasma energy is 3.36 eV (3.5 across c and 3.1 along c). The plasmon is given for light polarised across c, where the crystal conducts best. That polarisation's ε₁ first rises through zero at 0.44 eV, but with an ε₂ of 51 that is too damped to count as a plasmon. The lowest zero that is sharp, or has little loss, is the plasmon at 22.11 eV.", "Up to 8 eV, the mean ε₂ of the transitions between bands has a local peak of 60 at 1.2 eV. For light polarised across c, the ε₂ of the transitions between bands is already over 1 at 0.3 eV, the lowest energy that is looked at, so no onset is given. A clear window, in which it stays under 1 just above the plasmon, is looked for only where the plasmon lies under 5 eV.", "The absorption of a small sphere of it in water has no strong, clear peak between 0.5 and 5 eV, but rises to 90 μm² per μm³ by 5 eV. The sphere's plasmon needs ε₁ near −3.5 and a small ε₂.", "From 1.83 eV to 1.88 eV, ε₁ is negative for one polarisation and positive for another. But to count as hyperbolic it has to be larger in size than ε₂ in both, and no such range is 0.05 eV wide. Within that stretch it comes nearest at 1.86 eV, where ε is −1.9 + 50i across c and 2.4 + 59i along c.", "The remaining notes are on the crystal's structure and ground state.", "Learned potentials relaxed some other structures of this formula and put them higher, and DFT didn't calculate them, so one may still be lower."]}, "run_times": {"this_property": ["r²SCAN single point with independent-particle optics (8 atoms, 504 k-points, 252-point k-mesh for the optics, 144 bands, k·p interpolation between the k-points): 2.1 min on 4 vCPUs (AMD EPYC)."]}}